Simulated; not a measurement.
{"formula": "Sr2MgGe2O7", "space_group": "P-42_1m", "property": "point defect", "of": {"defect": "N on O's site", "site": ["O", "2c", 0, 0.5, 0.817]}, "method": {"name": "HSE06 supercell at one k-point, with the atoms held where r²SCAN left them after a search in PBEsol, and corrected for its size", "program": "VASP 6.6.1, with our DFT code for the band gap and the permittivities, and pydefect 0.10.1 for the correction", "known_error": "Only two deep acceptors' levels were checked, which were 0.06 and 0.13 eV deeper than measured."}, "notes": ["Only the nearest neighbours are listed, so longer bonds may be left out.", "The remaining notes are on the crystal's structure and ground state.", "The gap in r²SCAN is typically 20 to 30% too narrow, by our tests."], "caution": "Some of these results are doubtful; see the notes after them.", "values": {"host_band_gap_eV": 5.49, "stable_charges": null, "transition_levels": [{"charges": "+2/0", "above_valence_band_eV": null, "below_conduction_band_eV": null}, {"charges": "0/-1", "above_valence_band_eV": 2.33, "below_conduction_band_eV": 3.16}]}, "structure": {"cell": {"a": 8.175, "c": 5.318}, "sites": [["Sr", "4e", 0.1652, 0.6652, 0.4917], ["Mg", "2a", 0, 0, 0], ["Ge", "4e", 0.3572, 0.8572, 0.0505], ["O", "2c", 0, 0.5, 0.817], ["O", "4e", 0.3615, 0.8615, 0.7261], ["O", "8f", 0.0816, 0.1783, 0.7949]], "relaxed_in": "r²SCAN", "starting_structure": "a calculated one from the Materials Project"}, "ground_state": {"method": "r²SCAN", "program": "our DFT code", "energy_above_hull_meV_per_atom": 0, "magnetic_order": "none"}, "notes_on_the_results": {"notes": ["Charges from +3 to −1 were calculated, in a supercell of 48 atoms whose images lie 9.8 Å apart. There, at one mean-value k-point, away from Γ, VASP relaxed 20 defect structures with PBEsol, and then, with r²SCAN, the best at each charge that the defect held. A relaxation stops, often at its first step in the second functional, once it is predicted to gain under 4 meV more in the first or 8 meV in the second, and that gain is counted. One that runs out of steps may have up to 50 meV left. The size correction (after Kumagai and Oba) uses a static permittivity of 7.1 to 9.6 by axis. Of three sites it is on the one that is lowest at a charge of −1, by 0.68 and 0.82 eV in PBEsol. Its other charges were started only there, and on another site its levels may differ.", "VASP then ran HSE06 on five of the defect's structures and on the perfect cell, with the atoms held. Those are the states that were stable in r²SCAN or might become so, and the hybrid hasn't tested any other charge. The valence-band top is the perfect cell's highest level, moved by r²SCAN's step from its k-point to the true top, and the gap of 5.5 eV is HSE06's by our DFT code.", "The study in r²SCAN has these doubts. The closed shell at a charge of +1 came out unstable beside a stable open one, from whose structure it wasn't started. So a lower form or spin of it may have been missed, and its energy and levels aren't settled. The hybrid ran only on its structures, so a level beside a charge of +1 isn't settled here either.", "As the Fermi level rises through the gap, the defect's charge seems to go from +2 to 0, then −1. (+2/0) isn't settled, and came out 1.36 eV above the valence-band top and 4.13 eV below the conduction-band bottom. It takes more than one electron at once (negative U), and there the charge +1 lies 0.14 eV higher. (0/−1) lies 2.33 eV above the valence-band top and 3.16 eV below the conduction-band bottom.", "Counting from the valence-band top, the study from r²SCAN's energies, in the same gap, has (+3/+2) at 0.04 eV; (+2/0) at 1.21 eV; (0/−1) at 2.41 eV. Not all of that study's levels are settled.", "At a charge of −1, it has 2 Ge at 1.77 Å and 2 Sr at 2.51 Å, where O had 2 Ge at 1.79 Å and 2 Sr at 2.58 Å. At a charge of 0, with one unpaired electron and 74% of the atoms' spin on one N, it has 2 Ge at 1.84 Å and 2 Sr at 2.61 Å, where O had 2 Ge at 1.79 Å and 2 Sr at 2.58 Å. At a charge of +2, with one unpaired electron and 88% of the atoms' spin on one N and one O, it has 1 O at 1.33 Å, 2 Ge at 1.89 to 1.98 Å and 1 Sr at 2.77 Å, where O had 2 Ge at 1.79 Å and 2 Sr at 2.58 Å (of which 1 Sr is now 3.18 Å away), and lies 0.6 Å off the site, and one O atom has moved 1.4 Å towards the defect's site.", "At a charge of +3, HSE06 leaves a force of 1.7 eV/Å, net of any in the perfect cell, on an atom of a localised state that misses being stable by 0.14 eV, so that state might gain up to some tenths of an eV by relaxing.", "At a charge of −1 at least one starting structure didn't settle, or rearranged the whole cell, and is left out.", "HSE06 often makes so wide a gap too narrow, by a few tenths of an eV or, in the widest, by over 2 eV, so levels may lie further from one edge or both than is given, and one just inside the true gap may be missed."]}, "run_times": {"this_property": ["Our DFT code, r²SCAN single point (24 atoms, 24 k-points): 16 s on 4 vCPUs (AMD EPYC).", "Our DFT code, HSE06 single point with band energies (24 atoms, 16 k-points, bands at 2 k-points): 69 s on 16 vCPUs (AMD EPYC).", "Our DFT code, r²SCAN single point with band energies (24 atoms, 54 k-points, bands at 4 k-points): 33 s on 4 vCPUs (AMD EPYC).", "Our DFT code, r²SCAN DFPT Γ-point phonons, permittivity and Born charges with their ground state (24 atoms, 24 k-points, further k-points of its own for the field's response): 78 s on 16 vCPUs (AMD EPYC).", "pydefect, finite-size charge corrections, 25 runs: 2 to 3 s each on 4 vCPUs (AMD EPYC), summing to 60 s.", "Its runs, timed or not, include those on the perfect crystal, and the semilocal search for the defect's structures."]}}